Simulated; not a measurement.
{"formula": "La2Rh3ZnAs4", "space_group": "P-4m2", "property": "optical response and colour of a metal", "method": {"name": "r²SCAN", "program": "dft", "known_error": "In our tests on 21 metals, its reflectance near 633 nm missed the measured one by 4 percentage points in the median, but by 19 to 28 in copper, TiN and AuAl₂, and in an earlier test by 38 in VN."}, "notes": ["The spectrum is that of independent particles, without local fields or spin–orbit coupling. The free electrons' damping isn't calculated, but taken as 0.1 eV. The transitions between bands are smeared by 0.1 eV, and their lifetimes, which would smooth peaks and dips, are left out.", "A reflectance is a flat surface's at normal incidence, and the colour is that of its mirror reflection in daylight. They and ε are means over polarisations. The film is free-standing and has that mean ε, and the sunlight is AM1.5G. The sphere is far smaller than the wavelength, and a value for a range is a mean over photon energy.", "r²SCAN misplaces the f levels of La, so the transitions from or to them are unreliable.", "The lowest plasmon is taken as the first energy at which ε₁ rises through zero with an ε₂ under 2, or under 5 if that zero is sharp. The strongest peak of energy loss can lie far higher. Over 8 eV ε₁ often grazes zero, so the plasmon can be many eV wide, and another zero could have counted. Its energy hasn't been tested against measurement."], "values": {"unscreened_plasma_energy_of_free_electrons_eV": 3.91, "least_unscreened_plasma_energy_over_polarisations_eV": 2.74, "polarisation_of_plasmon_and_onset": "across c", "lowest_plasmon_eV": 16.22, "interband_onset_eV": null, "reflectance_percent": {"450 nm": 41, "550 nm": 43, "633 nm": 41, "650 nm": 42}, "permittivity_at_633_nm": {"ε1": 3.8, "ε2": 12}, "interband_ε2": {"0.5 eV": 41, "0.75 eV": 27, "1 eV": 24, "1.25 eV": 20, "1.5 eV": 16, "2 eV": 12, "3 eV": 13, "5 eV": 9.0}, "colour_CIELAB": {"L*": 71, "a*": -2, "b*": 1, "C*": 2}, "sunlight_absorbed_by_an_opaque_piece_percent": 49, "daylight_through_a_10_nm_film_percent": 32, "width_of_hyperbolic_range_eV": 0.0, "absorption_of_a_small_sphere_in_water_um2_per_um3": {"400 to 700 nm": 15, "700 to 1350 nm": 8.0}, "mean_interband_ε2_from_800_to_2500_nm": 24}, "structure": {"cell": {"a": 4.344, "c": 10.041}, "sites": [["La", "2g", 0, 0.5, 0.2578], ["Rh", "1a", 0, 0, 0], ["Rh", "2g", 0, 0.5, 0.6147], ["Zn", "1b", 0.5, 0.5, 0], ["As", "1c", 0.5, 0.5, 0.5], ["As", "1d", 0, 0, 0.5], ["As", "2g", 0, 0.5, 0.8609]], "relaxed_in": "r²SCAN", "starting_structure": "a calculated one from the Alexandria database"}, "ground_state": {"method": "r²SCAN", "program": "dft", "energy_above_hull_meV_per_atom": 73, "magnetic_order": "none"}, "notes_on_the_results": {"notes": ["The free electrons' plasma energy is 3.91 eV (4.4 across c and 2.7 along c). The plasmon is given for light polarised across c, where the crystal conducts best. That polarisation's ε₁ first rises through zero at 1.70 eV, but with an ε₂ of 11 that is too damped to count as a plasmon. The lowest zero that is sharp, or has little loss, is the plasmon at 16.22 eV.", "Up to 8 eV, the mean ε₂ of the transitions between bands has a local peak of 10 at 6.1 eV. For light polarised across c, the ε₂ of the transitions between bands is already over 1 at 0.3 eV, the lowest energy that is looked at, so no onset is given. A clear window, in which it stays under 1 just above the plasmon, is looked for only where the plasmon lies under 5 eV.", "At 633 nm, depending on the polarisation, it reflects 40% across c and 45% along c, a contrast of 5 points.", "The absorption of a small sphere of it in water has no strong, clear peak between 0.5 and 5 eV, but rises to 51 μm² per μm³ by 5 eV. The sphere's plasmon needs ε₁ near −3.5 and a small ε₂.", "From 0.63 eV to 1.70 eV, ε₁ is negative for one polarisation and positive for another, and that is the widest of several such stretches. But to count as hyperbolic it has to be larger in size than ε₂ in both, and no such range is 0.05 eV wide. Within that stretch it comes nearest at 0.88 eV, where ε is −19 + 27i across c and 9.0 + 30i along c."]}, "run_times": {"this_property": ["r²SCAN single point with independent-particle optics (10 atoms, 294 k-points, 147-point k-mesh for the optics, 169 bands, k·p interpolation between the k-points): 71 s on 4 vCPUs (AMD EPYC)."]}}